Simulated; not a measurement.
{"material": "amorphous Ti₀.₉Al₀.₁O₁.₉₅ on GaN", "family": "amorphous insulators on GaN and silicon carbide", "design": {"channel": "GaN", "host": "Ti", "guest": "Al", "share": 0.1, "nitrogen": 0}, "what": "one cell of amorphous Ti₀.₉Al₀.₁O₁.₉₅", "formula": "Al4Ti32O70", "method": "Quenched from the melt with the learned potential PET-MAD, which also gave the vibrations, and relaxed with its cell in r²SCAN (our DFT code). The gap with vibrations is from one snapshot, so its difference from the gap at rest is noisy. A gap is at Γ. It passes over one filled level for every 20 anions, and up to as many empty ones that are spread over fewer than ten atoms. The number of empty levels that are passed over is 0 in r²SCAN, 0 in HSE06, and in dielectric-dependent PBE0 0 at rest and 1 in the snapshot. So those four gaps may not all end on the same level. With no empty level passed over in each, and the same filled ones, the gaps would be 3.33, 4.56, 5.13 and 4.72 eV. Our DFT code is version 0.2.0, and VASP is version 6.6.1, in our patched build r10. PET-MAD gives forces in two ways, as the gradient of its energy and by a quicker direct prediction, which needn't agree with it. This cell was quenched with the gradient, and the glasses in the method's own check against measurements with the direct forces. The optical permittivity is from r²SCAN in VASP.", "check_against_measurements": {"summary": "Barriers for holes were compared with 18 photoemission values from three groups, mostly of simple oxides on GaN. A change of insulator within one group's values was 0.63 eV off, against 1.03 eV for predicting no change, but among the metal oxides alone it was hardly better than predicting no change. Barriers for electrons failed the same check (1.6 eV off, no better than no change), and oxynitrides, the interface's own dipole and the other properties are unchecked.", "properties": {"barrier for holes": {"bar": "missed, with an error in a change of 0.63 eV, where 0.5 was allowed and predicting no change gives 1.03", "least_change_taken_as_resolved": "0.65 eV"}}, "failed": {"barrier for electrons": "an error in a change of 1.63 eV, against a bar of 0.50 and 1.60 for predicting no change"}}, "known_limit": "Against 12 measured cases on GaN and SiC, ten of this method's conduction edges were within about 0.8 eV, as often high as low. MgO's was about 3 eV too low, and that of an oxide of Al and Ti 1.5 eV too high. So a change in the barrier for electrons between insulators was no better than predicting none.", "caveats": ["By our own rule, a cell is partly crystallised if its cations' strongest Bragg peak is over half a perfect crystal's. Glassy ones have 0.15 to 0.4 of it, and some lie between.", "The hybrid's gaps of these glasses can miss those of real films by about 2 eV either way. Silica's is 9.9 eV against a measured 8.9 (Afanas'ev and Stesmans, 2000), and MgO's barriers on GaN are 2.3 eV for holes and 0.1 for electrons, against a measured 1.2 and 2.8 (Supardan and colleagues, 2019)."], "quench_ps": 14.4, "partly_crystallised": false, "density_g_cm3": 3.2, "optical_permittivity_zz": 4.34, "gap_ev": {"r2scan": 3.325, "hse06": 4.557, "dielectric_dependent_pbe0": 5.133, "dielectric_dependent_pbe0_with_vibrations": 4.782}, "cations": {"Al": {"anions_around": 4.25, "median_bond_angstrom": 1.785}, "Ti": {"anions_around": 5.094, "median_bond_angstrom": 1.891}}, "largest_force_left_ev_angstrom": 0.041, "structure_from_learned_potential": {"lattice_angstrom": [[11.287, 0.0, 0.0], [0.0, 11.287, 0.0], [0.0, 0.0, 11.287]], "sites_fractional": [["O", 0.2662, 0.003, 0.6342], ["O", 0.6882, 0.7164, 0.6062], ["O", 0.4228, 0.5458, 0.9754], ["O", 0.869, 0.3721, 0.1871], ["O", 0.1109, 0.9847, 0.3119], ["O", 0.3088, 0.8794, 0.4176], ["Ti", 0.3403, 0.8546, 0.1093], ["Ti", 0.2088, 0.8536, 0.6251], ["Ti", 0.5349, 0.7777, 0.6648], ["O", 0.3816, 0.611, 0.4063], ["Ti", 0.3203, 0.1432, 0.6927], ["O", 0.7027, 0.956, 0.2531], ["O", 0.7019, 0.8009, 0.9867], ["Ti", 0.1214, 0.6609, 0.1788], ["Ti", 0.7184, 0.0602, 0.3825], ["O", 0.2057, 0.5373, 0.114], ["Ti", 0.3923, 0.0007, 0.336], ["O", 0.4645, 0.4434, 0.2041], ["O", 0.0602, 0.3525, 0.0291], ["O", 0.2407, 0.7717, 0.212], ["Ti", 0.8104, 0.0898, 0.682], ["Ti", 0.0184, 0.0485, 0.4601], ["Ti", 0.4813, 0.7527, 0.3803], ["O", 0.9718, 0.6121, 0.639], ["O", 0.7375, 0.4589, 0.3588], ["O", 0.276, 0.3813, 0.3827], ["Ti", 0.7223, 0.6236, 0.481], ["O", 0.3282, 0.0027, 0.1712], ["O", 0.3555, 0.7669, 0.6607], ["O", 0.939, 0.0548, 0.6092], ["Al", 0.5859, 0.2502, 0.7024], ["O", 0.4692, 0.2922, 0.9892], ["O", 0.2805, 0.52, 0.693], ["O", 0.6433, 0.5589, 0.0387], ["Ti", 0.6051, 0.2076, 0.9795], ["O", 0.4944, 0.6014, 0.6045], ["Ti", 0.846, 0.859, 0.8983], ["O", 0.7034, 0.2152, 0.356], ["O", 0.8304, 0.9763, 0.0318], ["Al", 0.1747, 0.4053, 0.7062], ["O", 0.8742, 0.2176, 0.7727], ["O", 0.3023, 0.1332, 0.342], ["O", 0.8849, 0.2063, 0.0086], ["Ti", 0.0445, 0.5933, 0.4987], ["Ti", 0.5174, 0.434, 0.0551], ["Ti", 0.979, 0.0707, 0.9863], ["Al", 0.5478, 0.0084, 0.5705], ["O", 0.7051, 0.0287, 0.5514], ["O", 0.7017, 0.2521, 0.5976], ["O", 0.8761, 0.4518, 0.9346], ["Ti", 0.1136, 0.7846, 0.9141], ["O", 0.0252, 0.4655, 0.3573], ["Ti", 0.1552, 0.8423, 0.367], ["Ti", 0.1245, 0.3388, 0.4175], ["O", 0.5643, 0.6781, 0.8072], ["O", 0.0485, 0.7364, 0.0674], ["O", 0.0283, 0.4213, 0.7742], ["O", 0.078, 0.1969, 0.4777], ["O", 0.8532, 0.5886, 0.1621], ["O", 0.526, 0.0496, 0.4133], ["O", 0.6941, 0.4835, 0.565], ["O", 0.4673, 0.8514, 0.2559], ["Ti", 0.7913, 0.4681, 0.0649], ["Ti", 0.6151, 0.5334, 0.7025], ["O", 0.6716, 0.3429, 0.053], ["O", 0.881, 0.0521, 0.382], ["O", 0.471, 0.7903, 0.0326], ["O", 0.051, 0.0966, 0.1208], ["O", 0.5978, 0.0643, 0.0564], ["O", 0.0837, 0.8946, 0.5103], ["Ti", 0.8759, 0.5096, 0.2992], ["Ti", 0.4121, 0.4534, 0.3557], ["O", 0.7662, 0.5501, 0.7704], ["O", 0.3208, 0.1407, 0.8481], ["O", 0.4822, 0.1481, 0.6378], ["O", 0.5203, 0.847, 0.5054], ["O", 0.5456, 0.9256, 0.7081], ["O", 0.1007, 0.2617, 0.2627], ["Ti", 0.6876, 0.9406, 0.0973], ["O", 0.2563, 0.208, 0.0857], ["O", 0.6406, 0.1782, 0.829], ["Ti", 0.2574, 0.5177, 0.9606], ["O", 0.2369, 0.3781, 0.8769], ["Ti", 0.9619, 0.3023, 0.874], ["O", 0.2347, 0.2701, 0.6568], ["O", 0.1324, 0.8245, 0.7541], ["O", 0.6197, 0.6757, 0.3651], ["O", 0.0025, 0.9218, 0.9153], ["O", 0.5147, 0.3691, 0.4459], ["Ti", 0.9185, 0.5674, 0.7877], ["Ti", 0.6705, 0.3385, 0.4598], ["Ti", 0.2047, 0.1299, 0.2091], ["Ti", 0.3311, 0.6199, 0.5889], ["O", 0.8003, 0.9566, 0.784], ["Al", 0.2277, 0.2298, 0.9344], ["O", 0.1819, 0.6903, 0.5294], ["O", 0.1748, 0.6306, 0.89], ["O", 0.0797, 0.174, 0.8907], ["O", 0.2394, 0.8573, 0.9839], ["O", 0.8781, 0.6254, 0.4301], ["O", 0.1125, 0.4477, 0.5521], ["Ti", 0.9901, 0.2731, 0.1369], ["O", 0.9245, 0.7147, 0.8626], ["Ti", 0.5739, 0.6916, 0.966], ["O", 0.5536, 0.396, 0.7456], ["O", 0.0671, 0.6982, 0.3321]]}, "structure_after_r2scan": {"lattice_angstrom": [[11.379, 0.066, 0.186], [0.066, 10.938, 0.159], [0.186, 0.159, 11.514]], "sites_fractional": [["O", 0.2765, 0.9976, 0.627], ["O", 0.6797, 0.7078, 0.6038], ["O", 0.3892, 0.5082, 0.9781], ["O", 0.8655, 0.3742, 0.1824], ["O", 0.1297, 0.0063, 0.3231], ["O", 0.3336, 0.8958, 0.4003], ["Ti", 0.3347, 0.8405, 0.1118], ["Ti", 0.2041, 0.8509, 0.6397], ["Ti", 0.5259, 0.7747, 0.6649], ["O", 0.3934, 0.6143, 0.4066], ["Ti", 0.3245, 0.1371, 0.6872], ["O", 0.7217, 0.9469, 0.2615], ["O", 0.7018, 0.8048, 0.994], ["Ti", 0.1203, 0.6465, 0.2047], ["Ti", 0.7353, 0.0506, 0.3884], ["O", 0.2213, 0.5379, 0.138], ["Ti", 0.4168, 0.0119, 0.3136], ["O", 0.4643, 0.4362, 0.2046], ["O", 0.075, 0.3882, 0.0286], ["O", 0.246, 0.7667, 0.2294], ["Ti", 0.8067, 0.0956, 0.6791], ["Ti", 0.0266, 0.0647, 0.461], ["Ti", 0.4908, 0.7593, 0.3742], ["O", 0.9698, 0.648, 0.6459], ["O", 0.7495, 0.4539, 0.3694], ["O", 0.2741, 0.3944, 0.3908], ["Ti", 0.7243, 0.618, 0.4817], ["O", 0.3258, 0.9956, 0.1618], ["O", 0.3514, 0.762, 0.6649], ["O", 0.9378, 0.0784, 0.6052], ["Al", 0.5857, 0.2398, 0.7114], ["O", 0.4638, 0.2708, 0.9903], ["O", 0.2527, 0.513, 0.6595], ["O", 0.6248, 0.5443, 0.0187], ["Ti", 0.5989, 0.1894, 0.9822], ["O", 0.4876, 0.5881, 0.6171], ["Ti", 0.8463, 0.8653, 0.9056], ["O", 0.7202, 0.2122, 0.3682], ["O", 0.8186, 0.992, 0.0315], ["Al", 0.1796, 0.3931, 0.7289], ["O", 0.8665, 0.2164, 0.783], ["O", 0.3295, 0.1534, 0.3109], ["O", 0.8967, 0.2244, 0.0166], ["Ti", 0.0302, 0.6368, 0.4998], ["Ti", 0.4995, 0.4227, 0.0496], ["Ti", 0.9774, 0.0738, 0.0032], ["Al", 0.5503, 0.0066, 0.5618], ["O", 0.7099, 0.0161, 0.5492], ["O", 0.7066, 0.2396, 0.6097], ["O", 0.8704, 0.4506, 0.9328], ["Ti", 0.1054, 0.7709, 0.9318], ["O", 0.0319, 0.5013, 0.2781], ["Ti", 0.1738, 0.8546, 0.3776], ["Ti", 0.1185, 0.3656, 0.3893], ["O", 0.5639, 0.6786, 0.8071], ["O", 0.0461, 0.7151, 0.0902], ["O", 0.0268, 0.423, 0.7669], ["O", 0.0743, 0.2248, 0.4627], ["O", 0.8047, 0.5893, 0.1526], ["O", 0.5385, 0.0507, 0.4065], ["O", 0.6944, 0.4746, 0.5713], ["O", 0.4925, 0.8572, 0.2428], ["Ti", 0.7759, 0.453, 0.0589], ["Ti", 0.618, 0.531, 0.707], ["O", 0.6663, 0.3238, 0.0499], ["O", 0.8961, 0.0437, 0.3836], ["O", 0.4611, 0.7638, 0.0336], ["O", 0.0503, 0.1031, 0.1295], ["O", 0.5844, 0.054, 0.0823], ["O", 0.0938, 0.9132, 0.5188], ["Ti", 0.8681, 0.5219, 0.2787], ["Ti", 0.4178, 0.451, 0.3543], ["O", 0.7712, 0.5546, 0.7655], ["O", 0.3231, 0.1182, 0.8398], ["O", 0.4859, 0.1507, 0.6315], ["O", 0.5221, 0.8423, 0.5053], ["O", 0.54, 0.9258, 0.7022], ["O", 0.1133, 0.2759, 0.2489], ["Ti", 0.688, 0.9357, 0.1139], ["O", 0.2507, 0.2072, 0.0709], ["O", 0.6341, 0.156, 0.833], ["Ti", 0.2221, 0.4906, 0.9855], ["O", 0.2367, 0.3636, 0.8697], ["Ti", 0.9547, 0.3012, 0.8697], ["O", 0.224, 0.2598, 0.6597], ["O", 0.1326, 0.8231, 0.7736], ["O", 0.6266, 0.6736, 0.3672], ["O", 0.0003, 0.9182, 0.939], ["O", 0.522, 0.3672, 0.4426], ["Ti", 0.92, 0.5754, 0.7859], ["Ti", 0.6763, 0.3346, 0.4663], ["Ti", 0.2153, 0.1314, 0.2041], ["Ti", 0.3334, 0.6191, 0.5792], ["O", 0.8087, 0.9544, 0.7833], ["Al", 0.2302, 0.2102, 0.9222], ["O", 0.1923, 0.7144, 0.5247], ["O", 0.1571, 0.6101, 0.9013], ["O", 0.077, 0.172, 0.8959], ["O", 0.2318, 0.8402, 0.9955], ["O", 0.8772, 0.632, 0.4223], ["O", 0.0672, 0.4796, 0.4991], ["Ti", 0.0042, 0.2946, 0.1322], ["O", 0.9233, 0.7144, 0.8771], ["Ti", 0.5821, 0.6967, 0.9615], ["O", 0.5595, 0.389, 0.7571], ["O", 0.0664, 0.7298, 0.3502]]}, "run_times": ["r²SCAN and HSE06 on the channel's crystal in our DFT code (4 atoms): 11 s on 16 vCPUs (Intel Xeon).", "melt and quench of the insulator on the channel with PET-MAD, 10 runs (289 atoms): 728 to 3,036 s each on 16 vCPUs (AMD EPYC, Intel Xeon).", "r²SCAN relaxation of the stack in our DFT code, 10 runs (379 atoms): 353 to 737 s each on 16 vCPUs (AMD EPYC, Intel Xeon).", "melt, quench and vibrations of the glass with PET-MAD, on its energy's gradient, 6 runs (106 atoms): 1,972 to 2,192 s each on 4 vCPUs (Intel Xeon).", "r²SCAN relaxation of the glass in our DFT code, 6 runs (106 atoms): 150 to 600 s each on 16 vCPUs (AMD EPYC).", "levels of the glass in our DFT code, once with HSE06 and twice with dielectric-dependent PBE0, 6 runs (106 atoms): 259 to 404 s each on 16 vCPUs (AMD EPYC)."]}